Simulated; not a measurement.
{"formula": "CaAlTaO5", "space_group": "C2/c", "property": "point defect", "of": {"defect": "Al vacancy"}, "method": {"name": "r²SCAN supercell at one k-point, searched from several starting structures in PBEsol, corrected for its size, and set against HSE06's band edges", "program": "VASP 6.6.1, with our DFT code for the band edges and the permittivity, and pydefect 0.10.1 for the correction", "known_error": "This sort of defect wasn't checked systematically, but donors' levels deeper than 0.1 eV were 0.4 eV from measured ones on average, and anion vacancies' 0.6 eV, and localised holes were up to 0.8 eV too deep; formation energies were 0.5 eV off for Schottky and Frenkel pairs, nearly all in halides, and a like calculation of neutral oxygen vacancies was 0.8 eV off."}, "notes": ["Charges from +3 to −3 were calculated, in a supercell of 80 atoms whose images lie 10.3 Å apart. There, at one mean-value k-point, away from Γ, VASP relaxed 53 defect structures with PBEsol, and then, with r²SCAN, the best at each charge that the defect held. A relaxation stops, often at its first step in the second functional, once it is predicted to gain under 4 meV more in the first or 8 meV in the second, and that gain is counted. One that runs out of steps may have up to 50 meV left. The size correction (after Kumagai and Oba) uses a static permittivity of 12 to 55 by axis.", "At a charge of −1 or above, the vacancy's holes can bond the anions around it in many ways. So further starting structures brought those anions together, or moved one towards the empty site. The most promising new structures, if any, were also relaxed in r²SCAN, and count where it finds them clearly lower. A still lower one isn't ruled out.", "Each charge's spin was chosen at a k-point that splits degenerate levels, and in PBEsol unless another came close there, so a higher one may be the true one. Only the nearest neighbours are listed, so longer bonds may be left out. In such a compound of Ta, HSE06's gap may be too wide as well as too narrow, and the levels' depths err with it. The edges' error also passes into the formation energies of charged states, and of those with a shallow or localised carrier.", "The remaining notes are on the crystal's structure and ground state.", "In a wide-gap oxide of Ti, V, Nb, Ta, Mo or W, the gap in r²SCAN is typically 0 to 15% below the measured edge of absorption, by our tests."], "caution": "Some of these results are doubtful; see the notes after them.", "structure": {"cell": {"a": 6.719, "b": 8.939, "c": 7.368, "beta": 114.4}, "sites": [["Ca", "4e", 0, 0.3325, 0.25], ["Al", "4e", 0, 0.6835, 0.25], ["Ta", "4a", 0, 0, 0], ["O", "4e", 0, 0.0744, 0.25], ["O", "8f", 0.1037, 0.2038, 0.6128], ["O", "8f", 0.1913, 0.4419, 0.9127]], "relaxed_in": "r²SCAN", "starting_structure": "a calculated one from the Materials Project"}, "values": {"host_band_gap_eV": 5.54, "stable_charges": null, "transition_levels": [{"charges": "-1/-2", "above_valence_band_eV": null, "below_conduction_band_eV": null}, {"charges": "-2/-3", "above_valence_band_eV": 1.96, "below_conduction_band_eV": 3.58, "kind": "hole localised at the defect"}], "formation_energy_with_fermi_level_at_valence_band_top_eV": {"+3": 0.18, "+2": 1.54, "+1": 3.21, "-1": null, "-2": 8.66, "-3": 10.63}, "formation_energy_with_fermi_level_in_mid_gap_eV": 2.31, "growth_for_these_energies": {"favours_the_defect": "most", "chemical_potentials_from_elements_at_0_K_eV": {"Al": -6.62}, "in_equilibrium_with": ["the phases into which the crystal would decompose, in its place", "O₂ gas at 1000 K and 1 bar", "solid Al₂O₃ from the Materials Project"]}, "opposite_growth": {"chemical_potentials_from_elements_at_0_K_eV": {"Al": -1.5}, "in_equilibrium_with": ["the phases into which the crystal would decompose, in its place", "elemental Ta", "solid Al₂O₃ from the Materials Project", "solid CaTa₂O₆ from the Materials Project", "solid Ca₂AlTaO₆ from OQMD"], "adds_to_formation_energy_eV": 5.12}, "unpaired_electrons": {"-2": 1, "-3": 0}, "capture_of_a_carrier": {"charge_before": -2, "captures": "electron", "zero_phonon_line_eV": 3.58, "relaxation_energy_eV": 1.62, "mean_phonon_energy_meV": 57, "huang_rhys_factor": 28.6, "classical_barrier_to_nonradiative_capture_eV": 0.59, "emission_peak_if_radiative_eV": 1.96, "emission_width_at_300_K_eV": 0.8}}, "ground_state": {"method": "r²SCAN", "program": "our DFT code", "energy_above_hull_meV_per_atom": 7, "magnetic_order": "none"}, "notes_on_the_results": {"notes": ["Aligned by the mean electrostatic potential, HSE06's valence-band top lies 0.76 eV below r²SCAN's, and its conduction-band bottom 0.31 eV above r²SCAN's, whose gap is 4.47 eV with the supercell's settings. These values leave out spin–orbit coupling, which narrows the ground state's gap by 0.05 eV. Unless it is said below, a deep level stays put while those edges move, so its depth changes by that edge's shift.", "The level (−1/−2) isn't given: a further hole may well be held like the one before it, but this method can't show how deeply. At the level (−2/−3) the hole is localised on a single O (one with 2 Ca and 1 Ta neighbours). Its energy is taken from the orbital that it empties, in the distorted cell with that orbital filled, since r²SCAN would spread it out, and moves with the valence-band top from r²SCAN to HSE06.", "At a charge of −3, its 4 nearest O (at first 1.76 Å away) move about 0.2 Å outwards. At a charge of +1, with two unpaired electrons and 83% of the atoms' spin on two O, one O atom nearby moves 1.5 Å, into the empty site, and then has 1 O at 1.25 Å. At a charge of +2, with one unpaired electron and 94% of the atoms' spin on three O, one O atom nearby moves 1.6 Å, into the empty site, and then has 2 O at 1.34 to 1.39 Å. At a charge of +3, one O atom nearby moves 1.4 Å, into the empty site, and then has 2 O at 1.44 Å, while one other O atom moves 1.4 Å towards the site, and 4 atoms have between them formed 3 O–O bonds of 1.44 Å. At a charge of −2 the defect has the localised hole. 67% of its orbital is on one O, with 21% on another O nearby. The first O's bond to Ta, of 1.87 Å, lengthens by 0.18 Å, and its 2 bonds to Ca, of 2.32 to 2.39 Å, lengthen by between 0.08 and 0.11 Å.", "These energies put the crystal 7 meV per atom above its competing phases of other formulas, which is within the functional's error, so it is taken as level with them, which narrows the chemical potentials' range or fixes them.", "At a charge of −2 the defect can capture an electron from the conduction-band bottom, which frees 3.58 eV. The atoms then move, by 4.0 amu^½ Å in mass-weighted distance, and give 1.62 eV to phonons, so the emission peaks at 1.96 eV. Of that relaxation, 0.46 eV is the correction for the cell's size, mostly for the ions' polarisation beyond it. The motion and its forces are only those within the cell. By the forces that set off that motion, the phonons' mean energy is 57 meV, and so the Huang–Rhys factor is 29. That makes the band 0.71 eV wide at half its height in the cold, and 0.80 eV at 300 K. The two states' parabolas cross 0.59 eV up, which is the classical barrier to capture without light. Any error in HSE06's gap passes into these energies. Stiff modes rule the phonons' mean energy, so the Huang–Rhys factor is a lower bound. The electron is taken from its band's edge, though by this method it first traps itself in this crystal, by 0.36 eV, which would lower the zero-phonon line by as much. In our tests in GaN, this method's emission peaks were 0.15 to 0.9 eV too low.", "These further numbers aren't settled. A state at a charge of −1 isn't counted, since this method can't put a further, loosely held hole on the same footing as the trapped first one. If it is counted, then by r²SCAN's own states, at +3, +2, +1, 0, −1, −2 and −3, without the trapped one, the metastable (−1/−2) lies 1.59 eV above the valence-band top, and (0/−3) lies 1.87 eV above the valence-band top.", "With the Fermi level at the valence-band top, Ta on Al's site and a distant vacancy of Ta together cost 0.7 eV less, so there this vacancy may turn into such a pair. By this method a hole also traps itself in the perfect crystal, by 1.01 eV, so no more than the rest of its depth binds it to the defect. Whether a charge more positive than −1 is stable isn't known, since that turns on an energy that this method can't give.", "These numbers aren't settled, and are only for information. The charges that came out stable are +3, +2, +1, −2 and −3. With the Fermi level at the valence-band top, the formation energy came out at 5.03 eV at a charge of 0 and 8.44 eV or less at −1. A bound isn't a run's energy, but that of the next charge with a weakly bound carrier added. Counted from the valence-band top, the runs put the level (+3/+2) at 1.35 eV, the level (+2/+1) at 1.67 eV and the level (+1/−2) at 1.82 eV.", "O₂ is taken as no richer than at 1000 K and 1 bar, and all else is at 0 K. With the Fermi level less than 2.00 eV below the conduction-band bottom its energy is below zero, so it would form until it had pushed the Fermi level back."]}, "run_times": {"this_property": ["Our DFT code, r²SCAN single point (16 atoms, 48 k-points): 11 s on 4 vCPUs (Intel Xeon Platinum 8488C).", "Our DFT code, HSE06 single point with band energies (16 atoms, 30 k-points, bands at 2 k-points): 37 s on 16 vCPUs (AMD EPYC).", "Our DFT code, r²SCAN single point with band energies (16 atoms, 96 k-points, bands at 4 k-points): 16 s on 4 vCPUs (AMD EPYC).", "Our DFT code, r²SCAN DFPT Γ-point phonons, permittivity and Born charges with their ground state (16 atoms, 48 k-points, further k-points of its own for the field's response): 32 s on 16 vCPUs (AMD EPYC).", "pydefect, finite-size charge corrections, 64 runs: 2 to 6 s each on 4 vCPUs (AMD EPYC), summing to 3.1 min.", "Its runs, timed or not, include those on the perfect crystal, and any on an element, but not those behind its hull of competing phases."]}}